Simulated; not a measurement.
{"formula": "CuNiPdO4", "space_group": "Imma", "property": "magnetocrystalline anisotropy and orbital moments", "method": {"name": "r²SCAN with spin–orbit coupling, by second variation with a local stand-in for r²SCAN's exchange–correlation kernel in the spins' response", "program": "dft", "known_error": "On insulators with first-row d³ or high-spin d⁵ ions in our tests, it missed the measured anisotropy by up to 0.35 meV per magnetic atom."}, "notes": ["These values belong to the calculated collinear order, which may well not be the real one, and another order would have others.", "The finest k-mesh has 1,960 points, with 166 empty bands and a smearing of 0.1 eV.", "In the calculated order, spins are parallel out to 2.93 Å, and opposed in all of the Cu–Ni pairs at 3.41 Å and in none of the Cu–Cu pairs at 3.45 Å. The real crystal's pattern can be another.", "An element's sites are numbered as they come in the structure.", "The remaining notes are on the crystal's structure and ground state.", "In our tests on ten oxides and oxychlorides of divalent Cu, the gap in r²SCAN with a U missed measured ones by 0.4 eV on average, and was from 1.0 too narrow to 0.4 too wide.", "r²SCAN+U can choose the wrong magnetic order, or give one to a crystal that really has none.", "Where Cu is beyond divalent, the gap and the moments can be false: r²SCAN with a U gave both to LaCuO₃, whose films are paramagnetic metals (Wang et al., arXiv:2504.07369, 2025)."], "caution": "Some of these results are doubtful; see the notes after them.", "structure": {"cell": {"a": 5.859, "b": 5.893, "c": 8.71}, "sites": [["Cu", "4e", 0, 0.25, 0.6455], ["Ni", "4c", 0.25, 0.25, 0.25], ["Pd", "4a", 0, 0, 0], ["O", "8h", 0, 0.0124, 0.2295], ["O", "8i", 0.233, 0.25, 0.0125]], "relaxed_in": "r²SCAN+U (U = 3 eV on Cu and 2.4 eV on Ni)", "starting_structure": "a calculated one from the Alexandria database"}, "values": {"anisotropy_constant_MJ_per_m3": null}, "ground_state": {"method": "r²SCAN+U", "program": "dft", "energy_above_hull_meV_per_atom": 25, "magnetic_order": "antiferromagnetic", "kind_of_order_is_decided_in_this_method": false}, "notes_on_the_results": {"notes": ["None of the figures below is given as a value, since r²SCAN loses the gap that the crystal has in its ground state.", "Spin–orbit coupling is added to the collinear state by second variation. In r²SCAN the spin moments within atomic spheres are Cu ±0.42, Ni ±1.40, O1 ±0.05, O2 ±0.06 μB. This calculation leaves out the U, so its moments and gap differ from the ground state's. The magnetic atoms are taken to be those of Cu and Ni.", "The easiest direction comes out as c. Spins along b cost 0.024 meV per magnetic atom more, and along a, the hardest, 0.465. The barrier between the first two is K = 0.103 MJ/m³, to within about 0.040 from the k-points and their smearing.", "Orbital moments within atomic spheres, in second variation, with the spins along c and then along b, and positive where parallel to the atom's spin: Cu 0.050 and 0.039; Ni 0.050 and 0.064; O1 −0.004 and 0.000 μB.", "The remaining notes are on the crystal's structure and ground state.", "The magnetic order is undecided, since the lowest states are too close to rank with confidence."]}, "run_times": {"this_property": ["r²SCAN single point with force-theorem magnetic anisotropy, 2 runs (28 atoms, 245 k-points, spin-polarised): 2.7 min and 8.9 min (1,960-point k-mesh for the non-self-consistent bands) on 16 vCPUs (AMD EPYC).", "pymatgen, Ewald sums of magnetic dipoles: 1 s on 4 vCPUs (AMD EPYC).", "Together these used 3.1 vCPU-hours."]}}